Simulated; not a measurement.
{"formula": "Ga2O3", "space_group": "R-3c", "property": "point defect", "of": {"defect": "Tm on Ga's site"}, "method": {"name": "r²SCAN supercell at one k-point, searched from several starting structures in PBEsol, relaxed in VASP, given its energies by single points in our DFT code, corrected for its size, and set against HSE06's band edges, with VASP's changes of energy in a larger supercell of 190 atoms, with the 4f electrons of Tm held in the core, as many as Tm³⁺ has", "program": "VASP 6.6.1 for the supercells' structures, with our DFT code for their energies, our DFT code for the band edges and the permittivity, and pydefect 0.10.1 for the correction", "known_error": "This sort of defect wasn't checked systematically, but donors' levels deeper than 0.1 eV were 0.4 eV from measured ones on average, and anion vacancies' 0.6 eV; any level at which the 4f shell of Tm gains or loses an electron is missing, and so is any charge that needs one, and localised holes were up to 0.8 eV too deep; formation energies were 0.5 eV off for Schottky and Frenkel pairs, nearly all in halides, and a like calculation of neutral oxygen vacancies was 0.8 eV off; those tests had no larger supercell. All those tests but the oxygen vacancies' had VASP's energies for the supercells, and not our DFT code's. The cells weren't relaxed again in our DFT code, which would usually change the energies only slightly. A capture's relaxation and emission peak are more sensitive to that."}, "notes": ["Charges from +2 to −2 were calculated, in a supercell of 80 atoms whose images lie 10.0 Å apart. There, at one mean-value k-point, away from Γ, VASP relaxed 24 defect structures with PBEsol, and then, with r²SCAN, the best at each charge that the defect held. A relaxation stops, often at its first step in the second functional, once it is predicted to gain under 4 meV more in the first or 8 meV in the second, and that gain is counted. One that runs out of steps may have up to 50 meV left. The size correction (after Kumagai and Oba) uses a static permittivity of 12.3 to 18.0 by axis.", "The 4f electrons of Tm are held in the core, so any band edge, level or trapping that they would bring is left out.", "O₂ is taken as no richer than at 1000 K and 1 bar, and all else is at 0 K.", "An electron that might trap itself beside it wasn't sought. Only the nearest neighbours are listed, so longer bonds may be left out. HSE06 often makes so wide a gap too narrow, by a few tenths of an eV or, in the widest, by over 2 eV, so levels may lie further from one edge or both than is given, and one just inside the true gap may be missed. The edges' error also passes into the formation energies of charged states, and of those with a shallow or localised carrier.", "The remaining notes are on the crystal's structure and ground state.", "The measured crystal that matches it was made under high pressure, and may be only metastable at normal pressure.", "A real form can lie above another if it is made at high pressure or temperature. DFT can also misrank two forms, as r²SCAN puts rutile above anatase, and hcp Co above bcc.", "The gap in r²SCAN is typically 20 to 30% too narrow, by our tests."], "caution": "The crystal's structure or ground state is in some doubt; see the notes after the results.", "structure": {"cell": {"a": 4.985, "c": 13.441}, "sites": [["Ga", "12c", 0, 0, 0.1446], ["O", "18e", 0.3036, 0, 0.25]], "relaxed_in": "r²SCAN", "starting_structure": "a measured one from the Crystallography Open Database"}, "values": {"host_band_gap_eV": 4.62, "stable_charges": [1, 0], "transition_levels": [{"charges": "+1/0", "above_valence_band_eV": 0.77, "below_conduction_band_eV": 3.85, "kind": "hole localised at the defect"}], "formation_energy_with_fermi_level_at_valence_band_top_eV": {"+2": 0.95, "+1": 0.74, "0": 1.51}, "formation_energy_with_fermi_level_in_mid_gap_eV": 1.51, "growth_for_these_energies": {"favours_the_defect": "most", "chemical_potentials_from_elements_at_0_K_eV": {"Tm": -5.54, "Ga": -0.27}, "in_equilibrium_with": ["solid Tm₃Ga₅O₁₂ from the Materials Project"]}, "unpaired_electrons_outside_4f_shells": {"+1": 1, "0": 0}, "capture_of_a_carrier": {"charge_before": 1, "captures": "electron", "zero_phonon_line_eV": 3.85, "relaxation_energy_eV": 1.28, "mean_phonon_energy_meV": 53, "huang_rhys_factor": 24.1, "classical_barrier_to_nonradiative_capture_eV": 1.28, "emission_peak_if_radiative_eV": 2.57, "emission_width_at_300_K_eV": 0.7}}, "ground_state": {"method": "r²SCAN", "program": "our DFT code", "energy_above_hull_meV_per_atom": 18, "magnetic_order": "none"}, "notes_on_the_results": {"notes": ["Aligned by the mean electrostatic potential, HSE06's valence-band top lies 0.80 eV below r²SCAN's, and its conduction-band bottom 0.27 eV above r²SCAN's, whose gap is 3.55 eV with the supercell's settings. Unless it is said below, a deep level stays put while those edges move, so its depth changes by that edge's shift.", "The formation energies and levels are from single points in our DFT code with r²SCAN, at the same k-point, on the structures that VASP relaxed: the perfect cell's and the defect's at charges of +2 and 0, and also as the trapped hole distorts it. The elements' energies are our DFT code's too, as the chemical potentials are. The structures, the spins, the orbitals that decide which states count, the changes in the larger supercell and the relaxation that follows a capture are VASP's. So are r²SCAN's own gap and band edges above, and the energy by which the perfect crystal traps a carrier, which therefore compares only roughly with the energies here. Any other structure's energy is VASP's, plus the two codes' difference at the nearest of those charges. Our DFT code holds the 4f electrons of Tm in the core too, with an f projector that was set by agreement with VASP.", "With r²SCAN, VASP also relaxed the states that are stable or nearly so in a larger supercell, of 190 atoms whose images lie 13.3 Å apart, and corrected them likewise. That changed their energies by +0.08 eV at +2, +0.03 eV at +1 with the hole trapped and −0.04 eV at 0. The results include those changes, while the structures, the relaxation that follows a capture and any other state's energy are the first cell's. Counting from the valence-band top, the first cell alone gave (+1/0) at 0.85 eV.", "At the level (+1/0) the hole is localised on a single O (one with 4 Ga neighbours). Its energy is taken from the orbital that it empties, in the distorted cell with that orbital filled, since r²SCAN would spread it out, and moves with the valence-band top from r²SCAN to HSE06.", "At a charge of 0, it has 6 O at 2.09 to 2.25 Å, where Ga had 6 O at 1.93 to 2.07 Å. At a charge of +1 the defect has the localised hole. 64% of its orbital is on one O, with 19% in all on two more O nearby. The first O's 4 bonds to Ga, of 1.90 to 2.10 Å, lengthen by between 0.02 and 0.39 Å. The O moves 0.24 Å relative to those neighbours.", "At a charge of +2 it or the atoms near it can rearrange, but the best such structure that was found misses being stable by 0.22 eV where it comes nearest: it has 6 O at 2.03 to 2.32 Å, where Ga had 6 O at 1.93 to 2.07 Å, and lies 0.3 Å off the site, and one O atom has moved 1.0 Å off its site.", "At a charge of +1 the defect can capture an electron from the conduction-band bottom, which frees 3.85 eV. The atoms then move, by 2.8 amu^½ Å in mass-weighted distance, and give 1.28 eV to phonons, so the emission peaks at 2.57 eV. Of that relaxation, 0.36 eV is the correction for the cell's size, mostly for the ions' polarisation beyond it. The motion and its forces are only those within the cell. By the forces that set off that motion, the phonons' mean energy is 53 meV, and so the Huang–Rhys factor is 24. That makes the band 0.62 eV wide at half its height in the cold, and 0.70 eV at 300 K. The two states' parabolas cross 1.3 eV up, which is the classical barrier to capture without light. Any error in HSE06's gap passes into these energies. Stiff modes rule the phonons' mean energy, so the Huang–Rhys factor is a lower bound. This isn't the light of a transition within Tm's own d or f shells, which wasn't calculated. In our tests in GaN, this method's emission peaks were 0.15 to 0.9 eV too low.", "By this method a hole also traps itself in the perfect crystal, by 0.56 eV, so no more than the rest of its depth binds it to the defect.", "The remaining notes are on the crystal's structure and ground state.", "The crystal lies 18 meV per atom above another structure of this formula, a measured one (COD 2004987) in space group C2/m."]}, "run_times": {"this_property": ["Our DFT code, r²SCAN single point, 2 runs: 4 s (10 atoms, 98 k-points) and 22 s (80 atoms, 1 k-point) on 4 vCPUs.", "Our DFT code, r²SCAN single point, 3 runs (80 atoms, 1 k-point): from 61 s to 65 s on 16 vCPUs (Intel Xeon), summing to 3.2 min.", "Our DFT code, HSE06 single point with band energies (10 atoms, 4×4×4 k-mesh, bands at 1 k-point): 14 s on 16 vCPUs (AMD EPYC).", "Our DFT code, r²SCAN single point with band energies, 2 runs (10 atoms, 6×6×6 k-mesh): 6 s (bands at 4 k-points) and 9 s (bands at 18 k-points) on 4 vCPUs.", "Our DFT code, r²SCAN DFPT Γ-point phonons, permittivity and Born charges with their ground state (10 atoms, 98 k-points, 98-point k-mesh for the density and further k-points of its own for the field's response): 11 s on 16 vCPUs (AMD EPYC).", "pydefect, finite-size charge corrections, 31 runs: 2 to 3 s each on 4 vCPUs (AMD EPYC), summing to 74 s.", "Its runs, timed or not, include those on the perfect crystal, and any on an element, but not those behind its hull of competing phases."]}}